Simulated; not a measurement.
{"formula": "MnGeP2", "space_group": "I-42d", "property": "relaxed structure and ground state", "method": {"name": "BEEF-vdW", "program": "VASP 6.6.1", "in_general": "The crystal is relaxed with density functional theory in VASP, a plane-wave PAW code, using BEEF-vdW, a nonlocal van der Waals functional that was trained on molecules, solids and surfaces, with spin. DFT starts from a learned potential's guess (PET-MAD or PET-OMat) where that lies near the starting structure, and from the starting structure too where the guess goes far. A few collinear magnetic orders are tried wherever a moment survives, and the relaxation keeps the starting symmetry unless such an order lowers it. All this is at 0 K, for perfectly ordered crystals, without zero-point energy, spin–orbit coupling or a Hubbard U. VASP gives the energies, forces and stresses, and our own optimiser moves the atoms and the cell, with the stress corrected for the finite cutoff."}, "structure": {"cell": {"a": 5.605, "c": 10.681}, "sites": [["Mn", "4a", 0, 0, 0], ["Ge", "4b", 0, 0, 0.5], ["P", "8d", 0.2571, 0.25, 0.125]], "relaxed_in": "BEEF-vdW", "starting_structure": "a calculated one from the Alexandria database", "before_relaxation": {"space_group": "I-42d", "cell": {"a": 5.5, "c": 10.689}, "sites": [["Mn", "4a", 0, 0, 0], ["Ge", "4b", 0, 0, 0.5], ["P", "8d", 0.2387, 0.25, 0.125]]}}, "values": {"volume_Å3_per_atom": 20.97, "density_g_per_cm3": 3.75, "formation_energy_eV_per_atom": -0.161, "band_gap_eV": 0.77, "least_direct_gap_eV": 0.97, "magnetic_order": "antiferromagnetic", "net_spin_moment_μB_per_formula_unit": 0.0, "largest_atomic_spin_moment_μB": 3.71}, "notes_on_the_results": {"notes": ["Relaxed MnGeP₂: space group I-42d, 8 atoms in the primitive cell, 20.97 Å³ per atom, 3.75 g/cm³", "Neighbours: Mn has 4 P at 2.41 Å [MnP₄ tetrahedron]. Ge has 4 P at 2.37 Å [GeP₄ tetrahedron]. P has 2 Ge at 2.37 Å and 2 Mn at 2.41 Å. The shortest Mn–Mn distance is 3.87 Å, Mn–Ge 3.87 Å and Ge–Ge 3.87 Å.", "Formation energy: −0.161 eV per atom, from α-Mn (space group I-43m, taken as ferrimagnetic, unlike the real metal), Ge (space group Fd-3m) and black P (space group Cmce; measured enthalpies usually start from red P or else from white P, which lies higher).", "Magnetism: antiferromagnetic, with no net moment. Spins are opposed in all of the Mn–Mn pairs at 3.87 Å and in none at 5.60 Å. The spins form alternating (001) layers, 2.7 Å apart. The moments within atomic spheres, whose radii are about 0.4 of each atom's shortest bond and so grow with it, are Mn ±3.71 μB.", "This is the lowest state found from six collinear starts. On the structure relaxed from parallel spins, rougher runs with fewer k-points give the states these energies in meV per Mn, by the share of Mn–Mn pairs that are opposed: this order (all at 3.91 Å and none at 5.64 Å), −231; 3/4 at 3.91 Å and half at 5.64 Å, −190; half at 3.91 Å and none at 5.64 Å, −126; half at 3.91 Å and all at 5.64 Å, −124; parallel, 0. With each relaxed and with the full k-points, this state lies 245 meV per Mn below parallel spins. The list leaves out further states, from −94 up. In the list, the states at −124 and 0 are metals.", "Band gap (BEEF-vdW): 0.77 eV, indirect, from Γ to the zone-boundary point k = (0, 0, 1). The least direct gap is 0.97 eV, at a point near k = (0.1, 0.02, 1). Here k is in the reciprocal axes of the conventional cell."]}, "run_times": {"this_calculation": ["The learned potential PET-OMat, first guess at the structure, which DFT may not use (8 atoms): 13 s on 4 vCPUs (AMD EPYC).", "VASP, BEEF-vdW single point, 6 runs (8 atoms, spin-polarised): from 70 s (147 k-points, light settings) to 2.2 min (147 k-points) on 16 vCPUs, summing to 9.8 min.", "VASP, BEEF-vdW single point, 4 runs (16 atoms, 64 k-points, spin-polarised, light settings): 2.4 to 3.9 min each on 32 vCPUs, summing to 13 min.", "The learned potential PET-OMat, finite-difference Hessian to precondition DFT's relaxation, 3 runs: from 10 s (8 atoms) to 11 s (16 atoms) on 4 vCPUs (AMD EPYC), summing to 32 s.", "VASP, BEEF-vdW relaxation, 2 runs (8 atoms, spin-polarised, 4 steps): 3.9 min (75 k-points) and 5.0 min (147 k-points) on 16 vCPUs (Intel Xeon).", "VASP, BEEF-vdW relaxation (16 atoms, 60 k-points, spin-polarised, 4 steps): 9.6 min on 32 vCPUs (Intel Xeon).", "VASP, BEEF-vdW single point with band energies (8 atoms, 147 k-points, bands at 167 k-points, spin-polarised): 6.0 min on 16 vCPUs (AMD EPYC).", "Together these used 18 vCPU-hours."]}}